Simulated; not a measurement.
{"formula": "CaZrRuO6", "space_group": "P-31c", "property": "magnetic moments under pressure", "method": {"name": "r²SCAN, from cells of slightly less and more volume with the shape and atoms relaxed, at 0 K", "program": "dft", "known_error": "In our tests of r²SCAN on three strongly magnetic metals, the net moment's fall with pressure was within 12% of the measured one in two of them, but three times too small in YFe₂, and in 29 crystals whose d ln m/d ln V was 1 or more, another meta-GGA found no magnetic order in half, and typically differed by a factor of two in the rest."}, "notes": ["The remaining notes are on the crystal's structure and ground state.", "Without a U, r²SCAN can turn an insulating oxide or halide with moments into a metal.", "r²SCAN can give a metal moments that are too large, or that the real one lacks, and can choose the wrong order."], "caution": "The crystal's structure or ground state is in some doubt; see the notes after the results.", "structure": {"cell": {"a": 5.305, "c": 9.761}, "sites": [["Ca", "2b", 0, 0, 0], ["Zr", "2c", "1/3", "2/3", 0.25], ["Ru", "2d", "2/3", "1/3", 0.25], ["O", "12i", 0.0246, 0.3764, 0.6404]], "relaxed_in": "r²SCAN", "starting_structure": "a calculated one from the Alexandria database"}, "values": {"log_moment_slope_with_log_volume": 0.03, "hydrostatic_bulk_modulus_GPa": 92.3}, "ground_state": {"method": "r²SCAN", "program": "dft", "energy_above_hull_meV_per_atom": 120, "magnetic_order": "ferromagnetic"}, "notes_on_the_results": {"notes": ["With 2% less and more volume (steps of 0.02 in ln V), and the shape and atoms relaxed, in the same magnetic order, the pressure changes by +1.92 and −1.77 GPa, which is a bulk modulus of 92.3 GPa. Each 1% of volume changes a by 0.11% and c by 0.77%.", "The integral of the spin density's size, which is 0.24 μB per atom, changes by −0.06% when squeezed and by +0.06% when stretched, so d ln m/d ln V is 0.03. The net moment doesn't change.", "The remaining notes are on the crystal's structure and ground state.", "The Ru ions lie on a symmetry axis and, by a rough count from the net moment, may have their d level partly filled. Uniform strains that split it led to no clearly lower state, but no run started from a Jahn–Teller distortion that alternates from ion to ion. So r²SCAN could have missed a gap that needs such a distortion, or an order of the orbitals or charges.", "The ground state leaves out spin–orbit coupling, which is strong on Ru, and can change or remove the moments, and with them the order and any gap."]}, "run_times": {"this_property": ["r²SCAN relaxation in a fixed cell, 5 runs (18 atoms, 500 k-points, spin-polarised): from 24 s (1 step) to 58 s (3 steps) on 16 vCPUs, summing to 3.3 min."]}}